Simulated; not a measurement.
{"material": "amorphous Al₆₇Ta₃₃ oxide", "family": "amorphous high-κ oxides", "design": {"base": "Al", "second": "Ta", "second_percent": 33, "third": null, "third_percent": 0, "fourth": null, "fourth_percent": 0, "nitrogen": 0}, "nominal_atomic_percent": {"Al": 23.67, "O": 64.66, "Ta": 11.66}, "method": "One cell of this glass, which learned potentials quenched from the melt and DFT then relaxed. One cell's values scatter about the glass's. Springs kept the hot anions from pairing. So fast a quench leaves more disorder than a real glass has, and the composition may really crystallise or unmix. VASP then calculated the cells in r²SCAN+rVV10 at one k-point, without spin. A cell counts as relaxed if no force is over 0.15 eV/Å. A learned potential proposes how the ions follow a strain or a field, and directions in which it slides are pinned. That can leave one cell's modulus a fifth too high. The moduli are Voigt's averages, an upper bound. Neighbours are counted within 1.32 times the cation's usual distance to its three nearest anions, and their means are over the cations. The mean bond length averages each kind of bond's median. The formation energy is from the elements' crystals and molecules, whose runs had their own cutoff and k-meshes, with no correction. The electrons' responses are plain r²SCAN's. The spectrum is of independent electrons on a finer mesh, with the empty bands raised by HSE06's shift. Tauc's line is fitted where α is 30,000 to 200,000 per cm, and no gap is given where it ends well below the cells' lowest transitions. The index is at 633 nm, from ε∞ in a finite field, with that spectrum's dispersion.", "check_against_measurements": {"summary": "Against measurements on dense films and bulk glasses of oxides and oxynitrides, this method's mean error, and its root-mean-square error in a change, were: density 1% low and 5% (45 cases); Young's modulus 18% low and 21% (29 cases); index 1% high and 3% (34 cases); dielectric constant κ 3% low and 37% (76 cases); Tauc gap 13% low and 23% (31 cases, and 1 with no value). Over amorphous materials of all sorts, they were 1% high and 2% for 50 bond lengths, and 1% high and 13% for 53 coordination numbers. No formation energy or thermal conductivity was compared.", "properties": {"density": {"bar": "met", "least_change_taken_as_resolved": "12%"}, "Young's modulus": {"bar": "missed, with an error in a change of 21% (23% among films), against a bar of 11% and 64% for predicting no change", "least_change_taken_as_resolved": "26%"}, "refractive index": {"bar": "missed, with an error in a change of 4.1% among films, against a bar of 3.5% and 19% for predicting no change", "least_change_taken_as_resolved": "7%"}, "dielectric constant κ": {"bar": "missed, with an error in a change of 37% (45% among films), against a bar of 15% and 90% for predicting no change", "least_change_taken_as_resolved": "57%"}, "Tauc gap": {"bar": "missed, with an error in a change of 23%, against a bar of 9% and 39% for predicting no change", "least_change_taken_as_resolved": "26%"}, "mean bond length": {"bar": "missed, with an error in a change of 2.7% among films, against a bar of 2% and 22% for predicting no change", "least_change_taken_as_resolved": "4%"}, "mean coordination number": {"bar": "missed, with an error in a change of 13% (15% among films), against a bar of 10% and 69% for predicting no change", "least_change_taken_as_resolved": "17%"}}}, "atoms_in_the_cell": {"Al": 24, "O": 66, "Ta": 12}, "density_g_per_cm3": 5.151, "youngs_modulus_gpa": 104.41, "mean_coordination": 4.889, "mean_bond_length_angstrom": 1.873, "formation_energy_ev_per_atom": -3.122, "static_dielectric_constant": 9.567, "refractive_index": 1.825, "tauc_gap_ev": 4.955, "bulk_modulus_gpa": 94.114, "shear_modulus_gpa": 39.697, "electronic_dielectric_constant": 3.24, "hse06_gap_between_levels_at_gamma_ev": 4.09, "failures": [], "structure_from_the_learned_potential": {"cubic_cell_side_angstrom": 10.778, "positions_angstrom": {"Al": [[4.026, 7.874, 2.241], [0.471, 0.011, 0.056], [9.846, 2.816, 9.93], [2.301, 7.897, 4.595], [2.722, 10.332, 8.72], [6.943, 6.149, 9.506], [2.801, 5.367, 5.1], [3.371, 2.128, 10.036], [7.199, 5.215, 6.912], [1.852, 10.349, 5.781], [10.579, 0.486, 7.804], [5.034, 5.572, 1.603], [0.676, 8.405, 2.014], [4.46, 7.087, 10.4], [5.628, 6.883, 4.714], [0.497, 8.486, 9.417], [10.283, 8.496, 6.332], [10.493, 5.911, 5.085], [7.996, 4.926, 3.9], [9.933, 6.135, 8.294], [10.448, 2.566, 1.837], [10.669, 0.073, 3.278], [2.667, 0.699, 1.489], [6.835, 1.406, 9.578]], "O": [[5.672, 0.136, 5.671], [3.671, 1.204, 8.557], [0.986, 2.793, 2.928], [4.421, 0.251, 1.22], [0.053, 2.189, 8.508], [8.125, 6.286, 8.065], [3.763, 6.812, 4.75], [2.299, 8.286, 2.802], [2.19, 8.788, 9.232], [3.045, 1.012, 3.251], [1.362, 6.277, 4.623], [5.995, 5.074, 8.234], [8.308, 3.877, 6.809], [4.279, 9.814, 7.786], [9.518, 1.395, 2.834], [10.436, 7.829, 7.926], [5.541, 1.54, 3.452], [3.138, 3.711, 9.38], [5.385, 2.209, 10.392], [5.356, 6.727, 2.889], [9.297, 1.53, 6.865], [2.248, 0.536, 10.398], [9.523, 7.452, 5.108], [8.16, 10.559, 4.365], [4.91, 9.389, 3.045], [3.248, 9.482, 5.028], [3.274, 1.155, 5.68], [3.226, 2.386, 1.042], [3.565, 6.483, 1.122], [10.619, 1.674, 0.334], [8.28, 6.3, 10.736], [9.677, 10.097, 6.568], [8.182, 6.431, 2.915], [7.681, 3.427, 2.983], [4.786, 8.55, 0.659], [9.614, 4.636, 4.38], [0.367, 8.972, 0.4], [6.012, 7.735, 9.301], [0.122, 6.575, 9.892], [5.193, 3.938, 2.067], [9.916, 4.374, 8.942], [1.047, 0.057, 1.886], [6.77, 5.461, 5.151], [4.762, 3.19, 6.982], [6.866, 1.003, 1.596], [10.582, 5.377, 6.791], [0.759, 2.997, 5.84], [3.085, 3.824, 4.366], [0.857, 0.53, 4.66], [8.222, 2.289, 9.882], [3.703, 6.461, 8.98], [5.725, 5.797, 0.016], [10.522, 10.283, 9.274], [1.092, 8.725, 5.624], [10.179, 9.168, 3.086], [7.31, 9.508, 7.2], [10.714, 6.789, 1.946], [6.586, 10.457, 10.114], [10.012, 3.989, 0.856], [6.56, 1.182, 7.804], [7.531, 9.041, 1.893], [6.864, 8.204, 4.528], [5.515, 7.298, 6.521], [1.522, 0.043, 7.421], [7.414, 1.983, 5.251], [2.86, 5.097, 6.794]], "Ta": [[5.125, 2.19, 1.547], [9.947, 5.874, 0.558], [6.093, 9.933, 1.024], [10.071, 3.436, 7.117], [7.613, 1.638, 3.442], [5.746, 8.659, 7.698], [4.427, 10.772, 4.203], [8.335, 8.181, 3.477], [4.773, 1.399, 7.037], [1.914, 2.388, 4.472], [7.929, 0.312, 6.217], [4.004, 4.826, 8.188]]}}, "structure_relaxed_by_dft": {"cubic_cell_side_angstrom": 10.77, "positions_angstrom": {"Al": [[4.03, 7.862, 2.245], [0.452, 0.015, 0.056], [9.837, 2.824, 9.947], [2.302, 7.889, 4.589], [2.709, 10.337, 8.728], [6.93, 6.152, 9.487], [2.822, 5.363, 5.063], [3.37, 2.149, 10.03], [7.198, 5.212, 6.906], [1.87, 10.34, 5.784], [10.569, 0.492, 7.792], [5.046, 5.56, 1.596], [0.677, 8.419, 2.01], [4.449, 7.084, 10.389], [5.642, 6.881, 4.691], [0.475, 8.484, 9.416], [10.275, 8.486, 6.328], [10.5, 5.892, 5.09], [7.994, 4.891, 3.901], [9.922, 6.137, 8.306], [10.422, 2.576, 1.849], [10.671, 0.079, 3.282], [2.657, 0.688, 1.474], [6.816, 1.414, 9.583]], "O": [[5.663, 0.113, 5.678], [3.675, 1.21, 8.568], [0.971, 2.79, 2.938], [4.407, 0.236, 1.202], [0.041, 2.19, 8.519], [8.117, 6.283, 8.056], [3.775, 6.816, 4.714], [2.298, 8.279, 2.791], [2.172, 8.787, 9.225], [3.073, 1.036, 3.227], [1.369, 6.264, 4.609], [5.979, 5.087, 8.212], [8.294, 3.873, 6.822], [4.263, 9.827, 7.777], [9.516, 1.374, 2.829], [10.414, 7.832, 7.928], [5.551, 1.533, 3.473], [3.12, 3.724, 9.363], [5.378, 2.208, 10.405], [5.382, 6.719, 2.873], [9.31, 1.541, 6.849], [2.226, 0.534, 10.386], [9.53, 7.431, 5.099], [8.155, 10.555, 4.362], [4.926, 9.369, 3.036], [3.246, 9.47, 5.008], [3.271, 1.138, 5.675], [3.201, 2.386, 1.038], [3.575, 6.474, 1.128], [10.604, 1.674, 0.351], [8.252, 6.322, 10.72], [9.677, 10.091, 6.563], [8.196, 6.373, 2.882], [7.695, 3.406, 2.972], [4.776, 8.542, 0.652], [9.612, 4.615, 4.402], [0.33, 8.973, 0.4], [6.009, 7.737, 9.288], [0.095, 6.579, 9.903], [5.197, 3.929, 2.075], [9.907, 4.378, 8.951], [1.053, 0.037, 1.89], [6.772, 5.449, 5.142], [4.745, 3.189, 6.984], [6.844, 0.978, 1.612], [10.576, 5.386, 6.8], [0.782, 3.007, 5.848], [3.118, 3.811, 4.355], [0.879, 0.527, 4.657], [8.212, 2.291, 9.887], [3.694, 6.481, 8.957], [5.715, 5.784, 10.769], [10.503, 10.286, 9.261], [1.096, 8.714, 5.628], [10.176, 9.169, 3.1], [7.311, 9.497, 7.196], [10.683, 6.814, 1.958], [6.582, 10.453, 10.092], [9.979, 3.985, 0.86], [6.558, 1.192, 7.809], [7.54, 9.004, 1.878], [6.899, 8.187, 4.51], [5.512, 7.316, 6.488], [1.523, 0.06, 7.417], [7.393, 1.978, 5.261], [2.863, 5.118, 6.76]], "Ta": [[5.088, 2.174, 1.577], [9.903, 5.878, 0.579], [6.097, 9.915, 1.017], [10.065, 3.44, 7.129], [7.611, 1.612, 3.448], [5.733, 8.664, 7.687], [4.435, 10.76, 4.19], [8.361, 8.136, 3.446], [4.768, 1.391, 7.039], [1.921, 2.388, 4.476], [7.929, 0.316, 6.219], [3.993, 4.836, 8.167]]}}, "run_times": ["melt and quench on the learned potential PET-MAD-S 1.6 (with VASP's single points, to correct its pressure), 6 runs (96 to 102 atoms): 2,955 to 7,407 s each on 4 vCPUs (AMD EPYC, Intel Xeon).", "r²SCAN+rVV10 relaxation in VASP, 6 runs (96 to 102 atoms): 256 to 837 s each on 16 vCPUs (AMD EPYC, Intel Xeon).", "r²SCAN response to a field in VASP, 4 runs (102 atoms): 741 to 1,943 s each on 16 vCPUs (AMD EPYC, Intel Xeon).", "r²SCAN+rVV10 force constants in VASP, 4 runs (102 atoms): 464 to 2,838 s each on 16 vCPUs (AMD EPYC, Intel Xeon).", "r²SCAN+rVV10 elastic constants in VASP, 6 runs (96 to 102 atoms): 625 to 1,317 s each on 16 vCPUs (AMD EPYC, Intel Xeon).", "HSE06 levels in VASP, 4 runs (102 atoms): 121 to 168 s each on 16 vCPUs (AMD EPYC, Intel Xeon).", "r²SCAN optical spectrum in VASP, 4 runs (102 atoms): 426 to 639 s each on 16 vCPUs (AMD EPYC, Intel Xeon)."]}